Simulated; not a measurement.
{"formula": "C16H16CuN2O10", "space_group": "P-1", "property": "relaxed structure and formation energy", "method": {"name": "r²SCAN+rVV10", "program": "dft", "known_error": "On molecular and organic crystals with hydrogen in our tests, none with a Hubbard U, it put 14 formation energies 0.1 eV per atom below their measured enthalpies, and made volumes 5% too small, on average. Its competing phases and elements may have used any of our builds. Put on one zero, their energies agreed within 0.13 meV per atom in nine of ten, but about one magnetic run in fifty ended in another state."}, "notes": ["The hull is built from a list of measured and predicted phases of these elements, in the same method. Most of those were relaxed by a learned potential and then loosely by DFT, which in a few left the potential's cell as it was.", "In our tests the cohesive energies of 22 transition metals missed by 0.4 eV per atom on average, and a compound carries its elements' errors in proportion.", "The formation energy leaves out zero-point energy, which matters with so much hydrogen.", "The cohesive energy is relative to free atoms, and not to free molecules.", "An organic compound can lie far above the hull and still keep, since its bonds change only over high barriers.", "The groups are judged by their atoms' distances, and leave out bonds to metals.", "A label such as H1 counts that element's sites, in the structure's order.", "The formation energy is relative to N₂ molecules, H₂ molecules, fcc Cu, graphite and O₂ molecules.", "Our list of phases has no other structure of this formula, so none was compared.", "r²SCAN binds monovalent Cu in oxides too weakly against divalent Cu and the metal, by about 0.1 eV for each Cu atom in our test against measurement. So it makes Cu₂O unstable against CuO and Cu, though the real one is stable.", "Without a U, the gap in r²SCAN+rVV10 of a compound with moments on an open d shell can be several times too narrow.", "r²SCAN+rVV10 can choose the wrong magnetic order, or give one to a crystal that really has none."], "caution": "Some of these results are doubtful; see the notes after them.", "values": {"formation_energy_eV_per_atom": -0.311, "energy_above_hull_meV_per_atom": 378, "cohesive_energy_eV_per_atom": 4.82, "band_gap_eV": 1.42, "gap_is_direct": false, "least_direct_gap_eV": 1.45, "density_g_per_cm3": 1.81, "volume_Å3_per_atom": 9.36, "magnetic_order": "ferromagnetic", "kind_of_order_is_decided_in_this_method": false, "net_moment_μB_per_formula_unit": 1.0, "covalent_groups_of_non_metals_per_formula_unit": {"C7H4NO4": 2, "CH4O": 2}, "dimensions_of_bonding": 0, "is_polar": false, "nearest_neighbours_Å": {"H–O": 0.98, "H–C": 1.08, "N–O": 1.23, "C–O": 1.24, "C–C": 1.37, "Cu–O": 1.94}, "neighbours": {"N": "2 O at 1.23 and 1.24 Å (123° apart) and 1 C at 1.43 Å", "H1, H2, H3, H4, H6, H7 and H8": "1 C at 1.08 to 1.10 Å", "H5": "1 O at 0.98 Å, facing 1 O at 1.83 Å (O–H···O 165°)", "Cu": "6 O (2 at 1.94, 2 at 1.95 and 2 at 2.35 Å) [CuO₆ octahedron, uneven bonds, angles 87 to 93°]", "C1": "2 C at 1.38 and 1.41 Å and 1 N at 1.43 Å", "C2": "3 C (1 at 1.40, 1 at 1.43 and 1 at 1.44 Å)", "C3, C7 and C8": "1 H at 1.08 Å and 2 C at 1.37 to 1.43 Å (C–C–C 120 to 122°)", "C4": "1 O at 1.28 Å and 2 C at 1.43 and 1.44 Å", "C5": "3 H at 1.09 Å and 1 O at 1.43 Å", "C6": "1 H at 1.10 Å, 1 O at 1.24 Å and 1 C at 1.43 Å (O–C–C 127°)", "O1 and O4": "1 N at 1.23 to 1.24 Å", "O2": "1 H at 0.98 Å, 1 C at 1.43 Å and 1 Cu at 2.35 Å (C–O–Cu 114°)", "O3 and O5": "1 C at 1.24 to 1.28 Å and 1 Cu at 1.94 to 1.95 Å (C–O–Cu 123 to 124°)"}, "lowest_mixture_of_other_formulas": [{"formula": "NH4HCO3", "space_group": "Pccn", "share_of_atoms": 0.444, "formation_energy_eV_per_atom": -0.965, "structure_is_from": "the Materials Project"}, {"formula": "C", "share_of_atoms": 0.3}, {"formula": "H2O", "space_group": "R-3", "share_of_atoms": 0.2, "formation_energy_eV_per_atom": -1.067, "structure_is_from": "the Materials Project"}, {"formula": "CO2", "space_group": "Pa-3", "share_of_atoms": 0.033, "formation_energy_eV_per_atom": -1.384, "structure_is_from": "the Materials Project"}, {"formula": "Cu", "share_of_atoms": 0.022}], "energy_above_that_mixture_meV_per_atom": 378}, "measured": ["Measured at 296 K: a = 5.224 Å, b = 7.508 Å, c = 11.991 Å, α = 93.40°, β = 94.31° and γ = 102.05° (Zianna et al., RSC Adv., 2015; COD 7220197). The relaxed volume is 7.8% smaller. In the measured cell, the relaxed fractional coordinates put every atom but H within 0.18 Å of its measured place, and every H within 0.34 Å. A measured place of H is often rough, above all where it was found with X-rays, which hardly see H and put it too near the atom that it is bonded to.", "Measured: volume 10.16 Å³/atom (296 K, diffraction)."], "structure": {"cell": {"a": 5.086, "b": 7.134, "c": 11.856, "alpha": 94.19, "beta": 92.04, "gamma": 100.44}, "sites": [["N", "2i", 0.0349, 0.723, 0.5391], ["H", "2i", 0.0084, 0.5398, 0.9063], ["H", "2i", 0.2491, 0.6988, 0.8375], ["H", "2i", 0.3507, 0.5217, 0.919], ["H", "2i", 0.3262, 0.9683, 0.416], ["H", "2i", 0.427, 0.7953, 0.033], ["H", "2i", 0.4217, 0.4227, 0.5807], ["H", "2i", 0.431, 0.157, 0.273], ["H", "2i", 0.4557, 0.6523, 0.2266], ["Cu", "1a", 0, 0, 0], ["C", "2i", 0.0375, 0.2329, 0.5725], ["C", "2i", 0.0722, 0.9425, 0.2648], ["C", "2i", 0.1379, 0.8981, 0.3737], ["C", "2i", 0.1774, 0.1496, 0.7924], ["C", "2i", 0.212, 0.6213, 0.9134], ["C", "2i", 0.2595, 0.0863, 0.217], ["C", "2i", 0.2864, 0.3214, 0.6248], ["C", "2i", 0.3541, 0.2801, 0.7317], ["O", "2i", 0.134, 0.3786, 0.4087], ["O", "2i", 0.2373, 0.7485, 0.0134], ["O", "2i", 0.246, 0.1168, 0.8932], ["O", "2i", 0.263, 0.7896, 0.5795], ["O", "2i", 0.2464, 0.1388, 0.1197]], "relaxed_in": "r²SCAN+rVV10", "before_relaxation": {"source": "a measured one from the Crystallography Open Database", "space_group": "P-1", "cell": {"a": 5.224, "b": 7.508, "c": 11.991, "alpha": 93.4, "beta": 94.31, "gamma": 102.05}, "sites": [["N", "2i", 0.0223, 0.7246, 0.5367], ["H", "2i", 0.0119, 0.571, 0.8984], ["H", "2i", 0.2327, 0.6838, 0.8404], ["H", "2i", 0.2932, 0.5347, 0.9171], ["H", "2i", 0.2954, 0.9483, 0.4132], ["H", "2i", 0.388, 0.789, 0.021], ["H", "2i", 0.4047, 0.4004, 0.5968], ["H", "2i", 0.4125, 0.1235, 0.267], ["H", "2i", 0.4884, 0.6659, 0.2215], ["Cu", "1a", 0, 0, 0], ["C", "2i", 0.0434, 0.2323, 0.5764], ["C", "2i", 0.0748, 0.9326, 0.2636], ["C", "2i", 0.1341, 0.8907, 0.3737], ["C", "2i", 0.1696, 0.1541, 0.7977], ["C", "2i", 0.1912, 0.6276, 0.9079], ["C", "2i", 0.2669, 0.0681, 0.2186], ["C", "2i", 0.2886, 0.317, 0.6327], ["C", "2i", 0.3496, 0.278, 0.7401], ["O", "2i", 0.145, 0.3733, 0.4157], ["O", "2i", 0.2317, 0.7566, 0.0016], ["O", "2i", 0.2337, 0.1251, 0.8994], ["O", "2i", 0.2438, 0.7895, 0.581], ["O", "2i", 0.2598, 0.1201, 0.123]]}}, "notes_on_the_results": {"notes": ["DFT reaches this structure both by itself and after a learned potential has taken the relaxation's first steps. No distortion of lower symmetry was looked for, except any that an order of spins or orbitals brings, so the crystal may be unstable against one.", "The lowest orders that were compared lie within 1 meV per magnetic atom of each other, so in this method the crystal would order only below about 10 K, if at all, unless other pairs of spins couple more strongly.", "Its volume ends 8% smaller than in the measured structure from which it began. The calculation leaves out thermal and zero-point expansion.", "The strongest bonds, judged by their lengths, form separate CuC₁₆O₁₀N₂H₁₆ groups, and the shortest contact between those is H–O at 1.83 Å. Between atoms other than H it is O–O at 2.79 Å.", "The magnetic order is undecided, since the lowest states are too close to rank with confidence.", "The band gap runs from the top of the valence bands at the zone-boundary point k = (0, 0, 0.5) in the minority spin to the bottom of the conduction bands at the zone-boundary point k = (0.5, 0, 0) in the other. The least direct gap within one spin lies at the zone-boundary point k = (0, 0, 0.5). Here k is in the reciprocal axes of the conventional cell."]}, "run_times": {"relaxation_and_ground_state": ["The learned potential PET-MAD, first guess at the structure, which DFT may not use (45 atoms): 27 s on 4 vCPUs (AMD EPYC).", "r²SCAN+rVV10 single point, 15 runs: from 6 s (45 atoms, 16 k-points, light settings) to 15 s (90 atoms, 9 k-points, spin-polarised, light settings) on 16 vCPUs (AMD EPYC), summing to 3.0 min.", "r²SCAN+rVV10 relaxation, 6 runs (spin-polarised): from 13 s (45 atoms, 24 k-points, 2 steps) to 75 s (90 atoms, 60 k-points, 2 steps) on 16 vCPUs (AMD EPYC), summing to 4.4 min.", "r²SCAN+rVV10 single point with band energies, 2 runs (45 atoms, 120 k-points, spin-polarised): 39 s (bands at 30 k-points) and 56 s (bands at 108 k-points) on 16 vCPUs (AMD EPYC).", "Together these used 2.4 vCPU-hours."]}}